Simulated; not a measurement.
{"formula": "LaAlSi2", "space_group": "P-3m1", "property": "surface energy and work function", "of": {"face": "(1 0 -1 2)", "termination": "Al, with LaSi2 at 0.59 Å beneath it as cut"}, "method": {"name": "r²SCAN on a slab", "program": "dft", "known_error": "In our r²SCAN tests, work functions were 0.2 eV too low on average and up to 0.7 (37 faces of 16 crystals), and five elements' mean surface energies within 21% of measurement; compounds' are untested."}, "notes": ["The surface stress is rough: in our test on one face of a metal, it went from 0.8 to 1.9 N/m with the mesh and the thickness.", "The cut breaks 14.1 La–Si (3.15 to 3.25 Å), 7.0 La–Al (3.64 Å), 3.5 Al–Si (2.51 Å) and 1.8 Si–Si (2.41 Å) bonds per nm², besides 1.8 Al–Al (3.04 Å) contacts, for the two new faces together.", "The slab is bare and stoichiometric. A learned potential (PET-OMat) chose its cut and starting positions, from which r²SCAN relaxed it. A reconstruction may have been missed, and no other thickness was tried."], "structure": {"cell": {"a": 4.173, "c": 11.535}, "sites": [["La", "2c", 0, 0, 0.1833], ["Al", "2d", "1/3", "2/3", 0.4196], ["Si", "2d", "1/3", "2/3", 0.0052], ["Si", "2d", "1/3", "2/3", 0.641]], "relaxed_in": "r²SCAN", "starting_structure": "a measured one from the Crystallography Open Database", "slab": {"atoms": 32, "thickness_A": 12.3, "surface_cell": {"a": 4.17, "b": 13.61, "gamma": 90.0}}}, "values": {"surface_energy_J_per_m2": 0.78, "work_function_eV": 3.47, "tensile_surface_stress_averaged_over_directions_N_per_m": 0.8, "outer_atoms_move_out_from_slab_middle_A": {"Al": -0.38}}, "ground_state": {"method": "r²SCAN", "program": "dft", "energy_above_hull_meV_per_atom": 0, "magnetic_order": "none"}, "run_times": {"this_property": ["The learned potential PET-OMat, first guess at the structure, which DFT may not use (8 atoms): 9 s on 4 vCPUs (AMD EPYC).", "The learned potential PET-OMat, screening and relaxations of candidate slabs, 3 runs (at most 112 atoms): from 22 s (1 face) to 2.4 min (12 faces) on 16 vCPUs (AMD EPYC), summing to 3.3 min.", "r²SCAN relaxation in a fixed cell, 2 runs (27 k-points, cell with vacuum): 24 s (32 atoms, 5 steps) and 30 s (24 atoms, 6 steps) on 16 vCPUs (AMD EPYC).", "r²SCAN relaxation in a fixed cell (8 atoms, 81 k-points, cell with vacuum, 4 steps): 14 s on 4 vCPUs (AMD EPYC).", "r²SCAN single point, 4 runs: from 25 s (8 atoms, 1,144 k-points) to 27 s (24 atoms, 65 k-points, cell with vacuum) on 16 vCPUs (AMD EPYC), summing to 1.7 min.", "r²SCAN single point, 2 runs (8 atoms): 11 s (169 k-points, cell with vacuum) and 15 s (1,014 k-points) on 4 vCPUs (AMD EPYC).", "Together these used 98 vCPU-minutes.", "These runs were for 3 cuts of its faces together."]}}